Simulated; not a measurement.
{"formula": "Rb3BiNp2O9", "space_group": "P-3m1", "property": "relaxed structure and formation energy", "method": {"name": "r²SCAN", "program": "dft", "known_error": "On compounds of Pa to Cm in our tests, with or without rVV10, it missed over 50 measured formation enthalpies by 0.07 to 0.08 eV per atom and 147 volumes by 2.2% on average."}, "notes": ["A learned potential took the relaxation's first steps, and DFT finished it. No distortion of lower symmetry was looked for, except any that an order of spins or orbitals brings, so the crystal may be unstable against one.", "The values with spin–orbit coupling rest on a further run, with no atom moved and the spins started along c. All the others leave it out. With Pa to Cm we haven't tested the coupling's effect on the formation energy against measurement, and it can differ much between functionals and between programs.", "The hull is built from a list of measured and predicted phases of these elements, in the same method. Most of those were relaxed by a learned potential and then loosely by DFT, which in a few left the potential's cell as it was.", "In our tests the cohesive energies of Th to Cm missed by up to 1 eV per atom.", "Without spin–orbit coupling, which lowers free atoms of Tl, Pb, Bi and Po, the cohesive energy is too high.", "A label such as Rb1 counts that element's sites, in the structure's order.", "Our list of phases has no other structure of this formula, so none was compared.", "A partly filled 5f shell has several states in r²SCAN, and a calculation can end in one that is up to 0.1 eV per atom above the lowest, with another gap and another ranking of the magnetic orders.", "The moments on neptunium are the spins alone, without the orbital moment, which opposes the spin and is usually as large or larger. The real moments on neptunium, and their order, may be quite different, or they may vanish.", "Neptunium has no stable isotope, so this crystal is radioactive.", "With spin–orbit coupling a gap in r²SCAN is usually too narrow, so it needn't be nearer the real one than the gap without.", "r²SCAN can choose the wrong magnetic order, or give one to a crystal that really has none."], "values": {"formation_energy_eV_per_atom": -2.519, "energy_above_hull_meV_per_atom": 16, "cohesive_energy_eV_per_atom": 5.11, "band_gap_eV": 1.81, "gap_is_direct": false, "least_direct_gap_eV": 1.83, "density_g_per_cm3": 7.36, "volume_Å3_per_atom": 16.3, "magnetic_order": "antiferromagnetic", "kind_of_order_is_decided_in_this_method": true, "net_moment_μB_per_formula_unit": 0.0, "formation_energy_with_spin_orbit_eV_per_atom": -2.517, "band_gap_with_spin_orbit_eV": 1.21, "dimensions_of_bonding": 3, "is_polar": false, "nearest_neighbours_Å": {"Np–O": 2.02, "Bi–O": 2.34, "Rb–O": 3.04}, "neighbours": {"Rb1": "12 O (6 at 3.04 and 6 at 3.06 Å) [RbO₁₂ cuboctahedron]", "Rb2": "12 O (9 at 3.07 and 3 at 3.10 Å) [RbO₁₂ cuboctahedron]", "Bi": "6 O at 2.34 Å [BiO₆ octahedron]", "Np": "6 O (3 at 2.02 and 3 at 2.15 Å) [NpO₆ octahedron]", "O1": "2 Np at 2.15 Å (180° apart) and 4 Rb (2 at 3.06 and 2 at 3.10 Å)", "O2": "1 Np at 2.02 Å, 1 Bi at 2.34 Å and 4 Rb (1 at 3.04 and 3 at 3.07 Å)"}, "shortest_distances_of_other_pairs_Å": {"Rb–Bi": 3.74, "Rb–Np": 3.74}, "lowest_mixture_of_other_formulas": [{"formula": "Rb2NpO4", "space_group": "I4/mmm", "share_of_atoms": 0.544, "formation_energy_eV_per_atom": -2.708, "structure_is_from": "the Materials Project"}, {"formula": "Rb2Np2O7", "space_group": "Imma", "share_of_atoms": 0.244, "formation_energy_eV_per_atom": -2.879, "structure_is_by_analogy": true}, {"formula": "Bi6NpO12", "space_group": "R-3", "share_of_atoms": 0.211, "formation_energy_eV_per_atom": -1.692, "structure_is_from": "Alexandria"}], "energy_above_that_mixture_meV_per_atom": 16}, "structure": {"cell": {"a": 6.126, "c": 7.523}, "sites": [["Rb", "1a", 0, 0, 0], ["Rb", "2d", "1/3", "2/3", 0.339], ["Bi", "1b", 0, 0, 0.5], ["Np", "2d", "1/3", "2/3", 0.838], ["O", "3e", 0.5, 0, 0], ["O", "6i", 0.1781, 0.8219, 0.6836]], "relaxed_in": "r²SCAN", "before_relaxation": {"source": "a calculated one from the Alexandria database", "space_group": "P-3m1", "cell": {"a": 6.187, "c": 7.596}, "sites": [["Rb", "1a", 0, 0, 0], ["Rb", "2d", "1/3", "2/3", 0.3389], ["Bi", "1b", 0, 0, 0.5], ["Np", "2d", "1/3", "2/3", 0.8385], ["O", "3e", 0.5, 0, 0], ["O", "6i", 0.1785, 0.8215, 0.6844]]}}, "notes_on_the_results": {"notes": ["Through its 6 O, Bi shares corners with 6 Np. Through its 6 O, Np shares corners with 3 Bi and 3 Np (Np–O–Np 180°). That count leaves out Rb.", "The formation energy is relative to bcc Rb, rhombohedral Bi, α-Np and O₂ molecules.", "The band gap is indirect, from A to a point near k = (0.31, 0.31, 0.5). The least direct gap lies at A. r²SCAN puts the filled 5f levels of neptunium too high and the empty ones too low, so the real gap may be much wider than r²SCAN's, as it was by 1.5 to 2 eV in our tests of three dioxides. Here k is in the reciprocal axes of the conventional cell."]}, "run_times": {"relaxation_and_ground_state": ["The learned potential PET-OMat, first guess at the structure, which DFT may not use (15 atoms): 8 s on 4 vCPUs (AMD EPYC).", "r²SCAN single point, 9 runs: from 11 s (15 atoms, 36 k-points, light settings) to 82 s (15 atoms, 144 k-points, spin-polarised) on 4 vCPUs (Intel Xeon), summing to 6.7 min.", "r²SCAN single point, 12 runs (spin-polarised): from 16 s (15 atoms, 36 k-points, light settings) to 61 s (30 atoms, 18 k-points, light settings) on 16 vCPUs, summing to 6.6 min.", "r²SCAN relaxation (15 atoms, 36 k-points, spin-polarised, 5 steps): 49 s on 16 vCPUs (Intel Xeon).", "r²SCAN single point with band energies, 2 runs (15 atoms, 144 k-points, spin-polarised): 32 s (bands at 11 k-points) and 64 s (bands at 39 k-points) on 16 vCPUs (Intel Xeon).", "r²SCAN single point with band energies (15 atoms, 36 k-points, bands at 8 k-points, spin-polarised): 44 s on 4 vCPUs (Intel Xeon).", "r²SCAN+SOC single point with band energies, 2 runs (15 atoms, 36 k-points): 2.8 min (bands at 8 k-points) and 5.0 min (with a search for the band edges over many further k-points) on 16 vCPUs (Intel Xeon).", "Together these used 5.0 vCPU-hours."]}}